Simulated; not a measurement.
{"series": "Responses to fields and strains: Hf0.5Zr0.5O2 with n Sr on cation sites and n anion vacancies, in a cell of 32 formula units, as a (111) film at -2% strain", "what_changes": "the number n", "about": "These values are gathered from the members' own records, and the series may have further members that aren't given here. A pair of members is compared in the methods that have both. The methods disagree on it if two put it in opposite orders, each by more than any stated margin, and it's otherwise too close to tell if one is within that margin. Signs are counted likewise. A percentage is null where the mean size is within the margin. Agreement between methods doesn't show that they're right.", "quantities": [{"quantity": "the polar phase's static permittivity normal to the film", "methods_and_checks": ["DFT, for one domain at 0 K, from structures that the learned potential PET-MAD proposed. Each functional has its own relaxations. Against measurements, the static permittivity of stress-free cells in r²SCAN+rVV10 had errors of −31 to +145% (8 values) in HfO2 and its alloys and −11 to +27% (6 values) in ZrO2 and its alloys."], "members": [{"member": "n = 0 (Hf16Zr16O64)", "r²SCAN+rVV10": 23.0, "r²SCAN": 23.8, "PBEsol": 24.4, "LDA": 22.9}, {"member": "n = 1 (Zr16Hf15SrO63)", "r²SCAN+rVV10": 23.7, "r²SCAN": 24.6, "PBEsol": 25.2, "LDA": 23.6}, {"member": "n = 2 (Hf15Zr15Sr2O62)", "r²SCAN+rVV10": 26.7, "r²SCAN": 27.1, "PBEsol": 28.3, "LDA": 28.3}], "agreement": {"margin": 0.3, "all methods": {"on_each_member's_sign": {"agree": 3, "disagree": 0}, "on_each_pair's_order": {"agree": 3, "disagree": 0}}, "r²SCAN against r²SCAN+rVV10": {"on_each_member's_sign": {"agree": 3, "disagree": 0}, "on_each_pair's_order": {"agree": 3, "disagree": 0}, "mean_difference": 0.7, "mean_absolute_difference_as_percent_of_the_mean_size": 2.9, "mean_absolute_difference_in_changes_between_members_as_percent_of_their_mean_size": 13.5}, "PBEsol against r²SCAN+rVV10": {"on_each_member's_sign": {"agree": 3, "disagree": 0}, "on_each_pair's_order": {"agree": 3, "disagree": 0}, "mean_difference": 1.5, "mean_absolute_difference_as_percent_of_the_mean_size": 6.1, "mean_absolute_difference_in_changes_between_members_as_percent_of_their_mean_size": 5.4}, "LDA against r²SCAN+rVV10": {"on_each_member's_sign": {"agree": 3, "disagree": 0}, "on_each_pair's_order": {"agree": 3, "disagree": 0}, "mean_difference": 0.467, "mean_absolute_difference_as_percent_of_the_mean_size": 2.5, "mean_absolute_difference_in_changes_between_members_as_percent_of_their_mean_size": 45.9}}}, {"quantity": "the polar phase's e33, in C/m²", "methods_and_checks": ["DFT, for one domain at 0 K, from structures that the learned potential PET-MAD proposed. Each functional has its own relaxations. Signs are for an axis along the polarisation, as counted from the fluorite structure. This quantity wasn't checked against measurements in HfO2 or ZrO2."], "members": [{"member": "n = 0 (Hf16Zr16O64)", "r²SCAN+rVV10": -1.94, "r²SCAN": -1.72, "PBEsol": -1.85, "LDA": -2.11}, {"member": "n = 1 (Zr16Hf15SrO63)", "r²SCAN+rVV10": -2.05, "r²SCAN": -1.77, "PBEsol": -1.94, "LDA": -2.31}, {"member": "n = 2 (Hf15Zr15Sr2O62)", "r²SCAN": -1.33, "PBEsol": -1.46, "LDA": -1.77}]}, {"quantity": "the polar phase's d33 with its plane clamped, in pm/V", "methods_and_checks": ["DFT, for one domain at 0 K, from structures that the learned potential PET-MAD proposed. Each functional has its own relaxations. Signs are for an axis along the polarisation, as counted from the fluorite structure. This quantity wasn't checked against measurements in HfO2 or ZrO2."], "members": [{"member": "n = 0 (Hf16Zr16O64)", "r²SCAN+rVV10": -3.1, "r²SCAN": -3.34, "PBEsol": -3.06, "LDA": -2.74}, {"member": "n = 1 (Zr16Hf15SrO63)", "r²SCAN+rVV10": -4.08, "r²SCAN": -4.44, "PBEsol": -4.17, "LDA": -3.85}, {"member": "n = 2 (Hf15Zr15Sr2O62)", "r²SCAN": -5.87, "PBEsol": -5.68, "LDA": -5.82}]}, {"quantity": "the tetragonal phase's static permittivity normal to the film, with its fourfold axis at about 55° to the film's normal", "methods_and_checks": ["DFT, for one domain at 0 K, from structures that the learned potential PET-MAD proposed. Each functional has its own relaxations. Against measurements, the static permittivity of stress-free cells in r²SCAN+rVV10 had errors of −31 to +145% (8 values) in HfO2 and its alloys and −11 to +27% (6 values) in ZrO2 and its alloys."], "members": [{"member": "n = 0 (Hf16Zr16O64)", "note": "In every method the tetragonal cell has distorted with the cell's own period, and only 0% of the Hf and Zr that could have eight bonds keep them. That can halve its permittivity.", "r²SCAN+rVV10": 19.4, "r²SCAN": 19.0, "PBEsol": 19.4, "LDA": 20.4}, {"member": "n = 1 (Zr16Hf15SrO63)", "note": "In every method the tetragonal cell has distorted with the cell's own period, and only 37% of the Hf and Zr that could have eight bonds keep them. That can halve its permittivity.", "r²SCAN+rVV10": 29.5, "r²SCAN": 31.0, "PBEsol": 31.1, "LDA": 28.3}, {"member": "n = 2 (Hf15Zr15Sr2O62)", "note": "In every method the tetragonal cell has distorted with the cell's own period, and only 22 to 44% of the Hf and Zr that could have eight bonds keep them. That can halve its permittivity.", "r²SCAN+rVV10": 31.9, "r²SCAN": 28.1, "PBEsol": 31.4, "LDA": 29.6}], "agreement": {"margin": 0.3, "all methods": {"on_each_member's_sign": {"agree": 3, "disagree": 0}, "on_each_pair's_order": {"agree": 2, "disagree": 1}}, "r²SCAN against r²SCAN+rVV10": {"on_each_member's_sign": {"agree": 3, "disagree": 0}, "on_each_pair's_order": {"agree": 2, "disagree": 1}, "mean_difference": -0.9, "mean_absolute_difference_as_percent_of_the_mean_size": 7.1, "mean_absolute_difference_in_changes_between_members_as_percent_of_their_mean_size": 42.4}, "PBEsol against r²SCAN+rVV10": {"on_each_member's_sign": {"agree": 3, "disagree": 0}, "on_each_pair's_order": {"agree": 2, "disagree": 0, "too_close_to_tell": 1}, "mean_difference": 0.367, "mean_absolute_difference_as_percent_of_the_mean_size": 2.6, "mean_absolute_difference_in_changes_between_members_as_percent_of_their_mean_size": 16.8}, "LDA against r²SCAN+rVV10": {"on_each_member's_sign": {"agree": 3, "disagree": 0}, "on_each_pair's_order": {"agree": 3, "disagree": 0}, "mean_difference": -0.833, "mean_absolute_difference_as_percent_of_the_mean_size": 5.6, "mean_absolute_difference_in_changes_between_members_as_percent_of_their_mean_size": 26.4}}}]}